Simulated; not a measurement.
{"formula": "PbFeNpO6", "space_group": "P-31c", "property": "band gap", "method": {"name": "HSE06, without phonons or spin–orbit coupling, but for the values that name the coupling", "program": "dft", "known_error": "In our tests on 44 magnetic insulators of 3d metals, HSE06 missed the measured gap, mostly an edge of absorption, by 0.7 eV on average, and was usually too wide."}, "notes": ["Whether the gap is direct is judged in the zone of the magnetic cell, which is twice as large as the crystal's primitive cell and folds its bands.", "HSE06 can hold up moments and open a false gap in a compound that is really a metal, as many with one d electron or a mixed valence are.", "That is with the moments along c, and is only an estimate, since a magnet's band edges may be other states in the two methods.", "The remaining notes are on the crystal's structure and ground state.", "r²SCAN+U can choose the wrong magnetic order, or give one to a crystal that really has none."], "caution": "The crystal's structure or ground state is in some doubt; see the notes after the results.", "values": {"band_gap_eV": 2.0, "gap_type": "indirect", "least_direct_gap_eV": 2.05, "band_gap_with_spin_orbit_eV": 1.86, "sizes_of_the_largest_moments_within_atomic_spheres_μB": {"Fe": 4.01, "O": 0.11}}, "structure": {"cell": {"a": 5.391, "c": 10.597}, "sites": [["Pb", "2b", 0, 0, 0], ["Fe", "2c", "1/3", "2/3", 0.25], ["Np", "2d", "2/3", "1/3", 0.25], ["O", "12i", 0.0017, 0.3733, 0.6468]], "relaxed_in": "r²SCAN+U (U = 2.5 eV on Fe)", "starting_structure": "a calculated one from the Alexandria database"}, "ground_state": {"method": "r²SCAN+U", "program": "dft", "energy_above_hull_meV_per_atom": 95, "band_gap_eV": 0.59, "band_gap_with_spin_orbit_eV": 0.46, "magnetic_order": "antiferromagnetic"}, "notes_on_the_results": {"notes": ["The gap with spin–orbit coupling is HSE06's, less the 0.14 eV that the coupling takes from the gap in r²SCAN+U on this structure.", "The coupling changes the ground state's gap by at most a third, and on average narrows its direct gaps by under a third of the least one, so the bands are taken not to be inverted by it.", "The remaining notes are on the crystal's structure and ground state.", "The ground state's band edges weren't searched for again with spin–orbit coupling, so its gap with that may be too wide."]}, "run_times": {"this_property": ["HSE06 single point with band energies (36 atoms, 16 k-points, bands at 6 k-points, spin-polarised): 14 min on 32 vCPUs (Intel Xeon)."]}}